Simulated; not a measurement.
{"formula": "PtS", "space_group": "P4_2/mmc", "property": "relaxed structure and ground state", "method": {"name": "r²SCAN", "program": "dft", "spin_orbit_shift_from": {"band gap": "r²SCAN+SOC", "formation energy": "r²SCAN+SOC"}, "in_general": "The crystal is relaxed with density functional theory in a plane-wave PAW code, using r²SCAN, a meta-GGA functional, with spin. DFT starts from a learned potential's guess (PET-MAD or PET-OMat) where that lies near the starting structure, and from the starting structure too where the guess goes far. A few collinear magnetic orders are tried wherever a moment survives, and the relaxation keeps the starting symmetry unless such an order lowers it. All this is at 0 K, for perfectly ordered crystals, without zero-point energy, spin–orbit coupling, a Hubbard U or long-range dispersion forces."}, "values": {"volume_Å3_per_atom": 18.67, "density_g_per_cm3": 10.1, "formation_energy_eV_per_atom": -0.545, "cohesive_energy_eV_per_atom": 4.86, "band_gap_eV": 0.79, "least_direct_gap_eV": 0.79, "formation_energy_with_spin_orbit_eV_per_atom": -0.517, "band_gap_with_spin_orbit_eV": 0.7, "magnetic_order": "none"}, "structure": {"cell": {"a": 3.495, "c": 6.112}, "sites": [["Pt", "2c", 0, 0.5, 0], ["S", "2e", 0, 0, 0.25]], "relaxed_in": "r²SCAN", "starting_structure": "a measured one from the Crystallography Open Database", "before_relaxation": {"space_group": "P4_2/mmc", "cell": {"a": 3.47, "c": 6.1}, "sites": [["Pt", "2c", 0, 0.5, 0], ["S", "2e", 0, 0, 0.25]]}}, "measured": ["Measured at an unlisted temperature: a = 3.470 Å and c = 6.100 Å (Bannister, Mineralogical Magazine and Journal of the Mineralogical Society, 1932; COD 1011334). Cells that old were often given in kX units, and so may be 0.2% too short. The relaxed volume is 1.6% larger."], "notes_on_the_results": {"notes": ["Relaxed PtS: space group P4_2/mmc, 4 atoms in the primitive cell, 18.67 Å³ per atom, 10.10 g/cm³", "Neighbours: Pt has 4 S at 2.32 Å [PtS₄ square, angles 82 to 98°]. S has 4 Pt at 2.32 Å. The shortest Pt–Pt distance is 3.50 Å.", "Formation energy: −0.545 eV per atom, from fcc Pt (space group Fm-3m) and orthorhombic S₈ (space group Fddd).", "Cohesive energy: 4.86 eV per atom, from free atoms. The elements' own are Pt 5.68, S 2.95. The calculated values leave out spin–orbit coupling, which lowers the cohesive energy of this crystal by 0.30 eV per atom, to 4.56. That estimate combines the change in its formation energy with those in the elements' own cohesive energies.", "Magnetism: no moments survive from a start with parallel spins.", "Band gap (r²SCAN): 0.79 eV, direct, at M.", "Band gap in r²SCAN, with spin–orbit coupling: 0.70 eV, against 0.79 eV without it. With it the gap is direct, or nearly so.", "In r²SCAN the coupling raises the formation energy by 0.028 eV per atom, to −0.517."]}, "run_times": {"this_calculation": ["r²SCAN single point, 4 runs (4 atoms): from 3 s (128 k-points, spin-polarised) to 6 s (150 k-points) on 4 vCPUs (Intel Xeon), summing to 16 s.", "r²SCAN relaxation (4 atoms, 294 k-points, 5 steps): 5 s on 4 vCPUs (Intel Xeon).", "r²SCAN single point with band energies, 3 runs (4 atoms, 294 k-points): from 4 s (bands at 11 k-points) to 6 s (bands at 167 k-points) on 4 vCPUs (Intel Xeon), summing to 14 s.", "r²SCAN+SOC single point with band energies (4 atoms, 150 k-points, bands at 12 k-points): 9 s on 4 vCPUs (Intel Xeon).", "Together these used 2.9 vCPU-minutes."]}}